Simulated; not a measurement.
{"material": "amorphous SiO₂/largely crystalline HfO₂ with an oxide layer of 75% Ti and 25% Y", "family": "dipole layers between amorphous silica and largely crystalline hafnia", "design": {"dopant": "Ti", "codopant": "Y", "share": 25}, "added_cations_1e14_per_cm2": {"Ti": 5.44, "Y": 1.81}, "method": "Learned potentials made this structure. NEP89 quenched the two films, and PET-MAD relaxed them, and then, with every mass set to 25 u, melted the middle of the stack at 5000 K, held it at 3200 K for 4.5 ps, cooled it to 1400 K in 9 ps and then to 100 K, and relaxed it. r²SCAN at 500 eV (PAW, Γ point, dipole correction) then relaxed it for up to 12 steps, towards 0.12 eV/Å. Atoms tagged 0 stayed where the potentials put them, and those tagged 2 moved as one body. The undoped stacks' and crystalline oxides' values were calculated beforehand in the DFT code, with the same PAW files. A threshold shift is the vacuum step of a blank, which is the same stack with a layer of HfO₂, less this stack's.", "check_against_measurements": "This method missed its check: for six elements, differences between mean shifts were 0.32 V off, where 0.25 was allowed and predicting no change gives 0.44. That supports a large change's direction, and not its size. The other quantities are unchecked. Measured with Ti alone, in other stacks: about +0.25 V for 1 nm of its oxide (Maeng et al., Applied Physics Letters 96, 082905, 2010). Measured with Y alone, in other stacks: −0.14 V for 0.1 nm of its oxide, and −0.22 V for 0.7 nm (Zheng et al., IEEE Transactions on Electron Devices, 2022).", "limits": "There is no silicon channel, gate metal or fixed charge, and the layer was put at the interface by hand. The potentials have no explicit long-range electrostatics. PET-MAD's energies favour large dipoles more than r²SCAN's do, so it probably exaggerates differences between layers. The slab's free faces can set its gap. The melt's height is fixed by an assumed volume for each oxide, which the added thickness mostly repeats.", "note": "This is one small glass. Its step scatters from glass to glass by 0.6 to 1.2 V, depending on the layer, so only the mean of many is a prediction. A state's shares are as the DFT code divides it among the atoms, and another division would give other shares.", "zero_of_the_shifts": "The blank only adds HfO₂ to HfO₂, which should shift nothing, yet its vacuum step lies 0.26 ± 0.05 V from that of the stack with no layer, for an unknown cause. So the zero of these shifts is unsure by about that much, and those from the blank were mostly more negative than the measured ones. This layer's mean shift is negative from the blank and positive from the stack with no layer, so the calculation doesn't show which way it moves a threshold.", "threshold_shift_of_all_cells_V": {"mean": -0.105, "standard_error": 0.063, "cells": 127, "mean_from_the_stack_with_no_layer": 0.158}, "r2SCAN": {"vacuum_step_hafnia_less_silica_eV": -0.007, "slab_gap_eV": 2.637, "highest_filled_state_shares": {"O": 0.95, "Si": 0.0, "Hf": 0.05, "Ti": 0.0, "Y": 0.0}, "lowest_empty_state_shares": {"O": 0.22, "Si": 0.02, "Hf": 0.01, "Ti": 0.74, "Y": 0.01}, "threshold_shift_V": -1.518, "largest_force_left_eV_per_angstrom": 0.153, "dopants": {"Ti": {"effective_coordination_number": 4.1, "oxygen_bond_angstrom": 1.847, "share_of_its_oxygens_on_Si": 0.39, "share_of_its_oxygens_on_Hf": 0.52}, "Y": {"effective_coordination_number": 6.3, "oxygen_bond_angstrom": 2.312, "share_of_its_oxygens_on_Si": 0.25, "share_of_its_oxygens_on_Hf": 0.58}}, "Si_O_Si_bridges": 42, "oxygens_on_one_Si": 12, "O_O_bonds": 0}, "structure_from_the_learned_potentials": {"cell_angstrom": [10.5, 10.5, 29.0], "elements": "O Si Si O O O Si O O O O Si O Si Si O Si Si O O O Si Si O O O O O O O O O Si O O O Si Si O O O Si O O O O Si O Si O Si O O O O Si O O Si Si O O Si Si O O Si O Si O O O Hf O O Hf O O Hf O O O Hf Hf Hf O O Hf O O Hf O O Hf O O O Hf O O O O O O Hf Hf O O O O O O O O O O O Hf Hf O O O O O O Hf Hf O O Hf O O Hf Hf Hf O O O O Hf O Hf Hf Hf O O O Ti Y O O Ti Ti O Ti Ti O O O O Ti O O Y O O O", "tags": "11011110011110101111101110110111100101000000001100000110011111001001000012212211222112212211122211111112211121121222122111212212221122222111122111111111111111111111111", "positions_angstrom": [[1.169, 2.358, 9.754], [1.589, 8.009, 9.501], [0.545, 3.571, 8.899], [10.453, 2.592, 12.196], [0.008, 4.64, 10.012], [7.478, 9.955, 9.708], [4.826, 3.647, 14.757], [4.433, 6.752, 5.312], [5.133, 9.379, 5.808], [5.543, 6.032, 18.546], [4.855, 5.505, 9.534], [9.922, 6.04, 10.571], [6.021, 8.292, 12.778], [8.955, 9.348, 6.949], [4.771, 8.594, 11.791], [5.259, 4.156, 5.368], [8.885, 6.234, 13.627], [7.127, 5.056, 15.789], [8.48, 7.804, 13.529], [5.82, 1.397, 10.322], [7.586, 2.497, 12.066], [8.358, 6.497, 8.203], [2.237, 9.808, 12.023], [4.138, 4.43, 13.495], [1.735, 5.11, 12.317], [4.256, 7.725, 7.75], [8.606, 6.476, 9.778], [9.409, 5.694, 12.101], [6.817, 6.023, 8.126], [3.909, 9.134, 15.429], [5.535, 4.886, 15.533], [7.518, 6.381, 16.599], [5.913, 10.44, 9.548], [9.848, 2.943, 7.925], [9.446, 10.3, 8.163], [3.97, 7.186, 11.812], [4.066, 5.213, 5.746], [0.551, 1.6, 11.054], [5.896, 3.523, 7.779], [5.955, 1.586, 5.853], [10.474, 4.151, 5.636], [6.244, 3.152, 6.233], [1.408, 8.662, 7.986], [2.59, 8.597, 5.745], [10.284, 9.016, 6.024], [8.441, 7.936, 7.523], [7.068, 2.456, 10.532], [10.008, 0.418, 10.634], [6.064, 0.06, 6.467], [7.864, 3.404, 6.046], [1.165, 8.214, 6.453], [2.559, 4.74, 5.299], [1.379, 4.453, 7.802], [8.241, 1.888, 9.561], [1.735, 0.878, 11.918], [1.242, 4.994, 6.25], [0.971, 6.608, 6.282], [2.548, 6.714, 9.355], [7.255, 8.913, 13.598], [8.808, 0.373, 9.518], [5.141, 9.22, 10.312], [6.843, 3.993, 10.092], [9.262, 3.897, 6.711], [3.867, 6.323, 8.539], [2.06, 9.168, 10.534], [5.434, 0.229, 7.967], [4.122, 8.143, 6.152], [0.348, 7.337, 10.322], [6.134, 4.733, 8.84], [9.126, 5.378, 7.352], [7.634, 10.082, 6.31], [3.843, 5.244, 7.346], [1.882, 8.787, 15.238], [5.627, 7.731, 21.884], [5.626, 10.454, 21.691], [8.705, 10.122, 16.34], [9.127, 7.73, 21.883], [7.379, 5.244, 23.646], [0.43, 7.582, 18.245], [7.557, 3.87, 19.542], [9.129, 10.454, 21.692], [0.376, 2.804, 23.696], [9.127, 3.952, 23.273], [9.342, 4.886, 19.514], [7.602, 2.353, 18.012], [3.876, 5.245, 23.646], [9.125, 2.48, 21.883], [3.877, 7.46, 18.473], [3.876, 8.053, 23.698], [7.376, 2.803, 23.701], [8.976, 10.097, 19.609], [9.008, 8.593, 17.744], [10.46, 9.888, 15.456], [9.128, 9.201, 23.274], [0.377, 8.053, 23.697], [0.378, 10.495, 23.648], [7.45, 10.388, 12.94], [2.181, 4.926, 19.62], [3.765, 2.969, 15.753], [5.687, 2.46, 18.682], [7.898, 6.463, 19.881], [0.297, 9.103, 19.645], [4.104, 9.148, 19.586], [0.376, 5.245, 23.646], [2.127, 3.951, 23.272], [7.189, 7.392, 18.307], [1.74, 0.884, 18.094], [7.541, 3.654, 16.472], [7.377, 10.494, 23.648], [3.782, 1.051, 20.107], [5.867, 2.429, 14.285], [9.128, 5.204, 21.688], [3.709, 3.776, 19.766], [2.128, 10.454, 21.691], [5.627, 5.205, 21.69], [5.627, 2.48, 21.885], [7.472, 1.117, 19.973], [5.627, 3.951, 23.273], [7.376, 6.616, 22.172], [10.02, 5.754, 17.783], [9.483, 3.231, 18.139], [0.563, 3.724, 19.924], [2.127, 2.479, 21.883], [7.03, 9.268, 15.19], [3.877, 2.804, 23.699], [3.876, 1.364, 22.174], [5.573, 4.333, 19.658], [7.377, 8.053, 23.7], [2.126, 5.205, 21.69], [2.127, 9.201, 23.274], [0.285, 1.104, 20.103], [2.324, 6.063, 17.91], [0.376, 6.615, 22.172], [5.628, 9.201, 23.274], [0.375, 1.365, 22.173], [2.126, 7.731, 21.881], [3.877, 10.495, 23.649], [3.575, 6.479, 20.138], [9.281, 0.789, 17.918], [2.219, 10.14, 19.579], [10.244, 5.696, 14.345], [7.376, 1.365, 22.174], [3.876, 6.616, 22.172], [5.509, 0.322, 19.388], [1.377, 9.314, 13.298], [5.494, 8.392, 17.467], [0.449, 6.387, 20.022], [5.301, 9.783, 16.328], [0.485, 1.152, 14.2], [0.901, 3.409, 14.542], [2.618, 6.877, 14.387], [2.899, 1.691, 16.785], [7.365, 1.612, 13.627], [7.133, 9.175, 19.444], [3.246, 5.965, 13.025], [0.386, 4.284, 13.088], [6.87, 0.478, 17.119], [2.185, 0.712, 15.455], [2.218, 8.653, 18.009], [1.702, 3.256, 17.5], [0.454, 2.293, 18.649], [8.752, 1.359, 14.802], [4.311, 0.484, 17.382], [0.993, 5.154, 16.243], [0.81, 7.449, 16.208], [7.726, 5.295, 14.231], [3.801, 9.754, 12.408]]}, "structure_after_r2SCAN": {"cell_angstrom": [10.5, 10.5, 29.0], "elements": "O Si Si O O O Si O O O O Si O Si Si O Si Si O O O Si Si O O O O O O O O O Si O O O Si Si O O O Si O O O O Si O Si O Si O O O O Si O O Si Si O O Si Si O O Si O Si O O O Hf O O Hf O O Hf O O O Hf Hf Hf O O Hf O O Hf O O Hf O O O Hf O O O O O O Hf Hf O O O O O O O O O O O Hf Hf O O O O O O Hf Hf O O Hf O O Hf Hf Hf O O O O Hf O Hf Hf Hf O O O Ti Y O O Ti Ti O Ti Ti O O O O Ti O O Y O O O", "tags": "11011110011110101111101110110111100101000000001100000110011111001001000012212211222112212211122211111112211121121222122111212212221122222111122111111111111111111111111", "positions_angstrom": [[1.206, 2.357, 9.717], [1.631, 8.036, 9.498], [0.545, 3.571, 8.899], [10.548, 2.617, 12.149], [0.024, 4.657, 9.976], [7.509, 9.965, 9.7], [5.05, 3.647, 14.549], [4.433, 6.752, 5.312], [5.133, 9.379, 5.808], [5.783, 6.204, 18.308], [4.852, 5.498, 9.53], [9.969, 6.073, 10.502], [6.199, 8.319, 12.637], [8.955, 9.348, 6.949], [4.877, 8.597, 11.736], [5.259, 4.156, 5.368], [9.109, 6.326, 13.529], [7.346, 5.132, 15.579], [8.704, 7.894, 13.369], [5.855, 1.399, 10.315], [7.63, 2.566, 12.044], [8.358, 6.497, 8.203], [2.385, 9.821, 12.016], [4.528, 4.229, 13.12], [1.92, 4.989, 12.138], [4.256, 7.725, 7.75], [8.614, 6.484, 9.771], [9.567, 5.727, 12.031], [6.817, 6.023, 8.126], [4.188, 9.214, 15.185], [5.769, 4.908, 15.278], [7.718, 6.483, 16.358], [5.945, 10.443, 9.536], [9.848, 2.943, 7.925], [9.446, 10.3, 8.163], [4.06, 7.216, 11.81], [4.066, 5.213, 5.746], [0.619, 1.592, 11.025], [5.896, 3.523, 7.779], [5.955, 1.586, 5.853], [10.474, 4.151, 5.636], [6.244, 3.152, 6.233], [1.408, 8.662, 7.986], [2.59, 8.597, 5.745], [10.284, 9.016, 6.024], [8.441, 7.936, 7.523], [7.093, 2.468, 10.523], [10.061, 0.419, 10.616], [6.064, 0.06, 6.467], [7.864, 3.404, 6.046], [1.165, 8.214, 6.453], [2.559, 4.74, 5.299], [1.379, 4.453, 7.802], [8.275, 1.893, 9.567], [1.816, 0.876, 11.874], [1.242, 4.994, 6.25], [0.971, 6.608, 6.282], [2.553, 6.713, 9.352], [7.455, 8.966, 13.393], [8.839, 0.379, 9.527], [5.19, 9.184, 10.226], [6.864, 4.0, 10.072], [9.262, 3.897, 6.711], [3.867, 6.323, 8.539], [2.134, 9.165, 10.538], [5.434, 0.229, 7.967], [4.122, 8.143, 6.152], [0.356, 7.386, 10.262], [6.134, 4.733, 8.84], [9.126, 5.378, 7.352], [7.634, 10.082, 6.31], [3.843, 5.244, 7.346], [2.117, 9.162, 15.386], [5.915, 7.902, 21.624], [5.913, 10.625, 21.431], [8.91, 10.251, 16.18], [9.414, 7.901, 21.623], [7.666, 5.415, 23.386], [0.694, 7.714, 17.978], [7.835, 4.031, 19.284], [9.417, 10.624, 21.432], [0.664, 2.974, 23.436], [9.414, 4.122, 23.013], [9.612, 5.07, 19.272], [7.882, 2.489, 17.823], [4.163, 5.416, 23.386], [9.412, 2.65, 21.623], [4.143, 7.641, 18.225], [4.163, 8.224, 23.438], [7.664, 2.974, 23.441], [9.234, 10.214, 19.396], [9.241, 8.684, 17.498], [10.777, 10.169, 15.495], [9.416, 9.371, 23.014], [0.665, 8.223, 23.437], [0.665, 10.666, 23.388], [7.666, 10.419, 12.705], [2.452, 5.092, 19.345], [3.855, 3.242, 15.544], [5.952, 2.601, 18.443], [8.149, 6.622, 19.639], [0.587, 9.27, 19.344], [4.309, 9.328, 19.309], [0.663, 5.416, 23.386], [2.415, 4.121, 23.012], [7.444, 7.522, 18.062], [2.013, 1.19, 17.822], [7.818, 3.752, 16.254], [7.664, 10.664, 23.388], [4.048, 1.225, 19.83], [6.01, 2.306, 14.304], [9.416, 5.375, 21.428], [3.999, 3.974, 19.624], [2.415, 10.624, 21.431], [5.915, 5.376, 21.43], [5.915, 2.65, 21.625], [7.742, 1.263, 19.735], [5.915, 4.122, 23.013], [7.664, 6.786, 21.912], [10.297, 5.913, 17.541], [9.788, 3.361, 17.932], [0.799, 3.934, 19.818], [2.415, 2.65, 21.623], [7.246, 9.378, 14.97], [4.164, 2.974, 23.439], [4.164, 1.535, 21.914], [5.844, 4.496, 19.429], [7.665, 8.223, 23.44], [2.413, 5.375, 21.43], [2.415, 9.371, 23.014], [0.635, 1.26, 19.841], [2.567, 6.378, 17.69], [0.663, 6.786, 21.912], [5.915, 9.372, 23.014], [0.663, 1.535, 21.913], [2.414, 7.902, 21.621], [4.164, 10.665, 23.389], [3.842, 6.666, 19.871], [9.453, 0.892, 17.725], [2.452, 10.378, 19.312], [10.475, 5.806, 14.22], [7.663, 1.536, 21.914], [4.164, 6.786, 21.912], [5.783, 0.468, 19.179], [1.632, 9.332, 13.342], [5.774, 8.558, 17.236], [0.731, 6.569, 19.764], [5.58, 9.898, 16.058], [0.717, 1.311, 14.116], [1.067, 3.486, 14.45], [2.978, 6.216, 14.419], [3.269, 1.84, 16.598], [7.515, 1.579, 13.542], [7.392, 9.318, 19.203], [3.499, 5.738, 12.866], [0.533, 4.342, 12.985], [7.094, 0.597, 16.88], [2.536, 0.882, 15.258], [2.467, 8.967, 17.589], [2.05, 3.691, 17.544], [0.797, 2.596, 18.505], [8.958, 1.378, 14.632], [4.58, 0.631, 17.113], [1.464, 5.345, 15.964], [1.072, 7.607, 15.92], [7.941, 5.363, 14.039], [3.972, 9.832, 12.308]]}, "run_times": ["melt and quench of 2 cells with the learned potential PET-MAD, 64 runs (167 atoms): 3,027 to 7,310 s each on 4 vCPUs (AMD EPYC, Intel Xeon).", "r²SCAN relaxation, 128 runs (167 atoms): 113 to 884 s each on 16 vCPUs (AMD EPYC, Intel Xeon).", "HSE06 single point, 4 runs (167 atoms): 478 to 940 s each on 16 vCPUs (AMD EPYC, Intel Xeon)."]}